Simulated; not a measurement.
{"material": "amorphous SiO₂/largely crystalline HfO₂ with an oxide layer of 50% Dy and 50% Y", "family": "dipole layers between amorphous silica and largely crystalline hafnia", "design": {"dopant": "Dy", "codopant": "Y", "share": 50}, "added_cations_1e14_per_cm2": {"Dy": 3.63, "Y": 3.63}, "method": "Learned potentials made this structure. NEP89 quenched the two films, and PET-MAD relaxed them, and then, with every mass set to 25 u, melted the middle of the stack at 5000 K, held it at 3200 K for 4.5 ps, cooled it to 1400 K in 9 ps and then to 100 K, and relaxed it. r²SCAN in our DFT code at 500 eV (PAW, Γ point, dipole correction) then relaxed it for up to 12 steps, towards 0.12 eV/Å. Atoms tagged 0 stayed where the potentials put them, and those tagged 2 moved as one body. The undoped stacks' and crystalline oxides' values were calculated beforehand in our DFT code, with the same PAW files. A threshold shift is the vacuum step of a blank, which is the same stack with a layer of HfO₂, less this stack's. The learned potential is poor for open 4f shells, so it melted Y in place of Dy, and only the DFT relaxation tells the two apart. There Dy is trivalent, with its 4f electrons held in the core, so their levels are left out of the gap.", "check_against_measurements": "This method missed its check: for six elements, differences between mean shifts were 0.32 V off, where 0.25 was allowed and predicting no change gives 0.44. That supports a large change's direction, and not its size. The other quantities are unchecked. Measured with Dy alone, in other stacks: about −0.25 V from a 1 nm cap, of which an unknown share reached the interface (Van Elshocht et al., Journal of Vacuum Science and Technology B 27, 209, 2009). Measured with Y alone, in other stacks: −0.14 V for 0.1 nm of its oxide, and −0.22 V for 0.7 nm (Zheng et al., IEEE Transactions on Electron Devices, 2022).", "limits": "There is no silicon channel, gate metal or fixed charge, and the layer was put at the interface by hand. The potentials have no explicit long-range electrostatics. PET-MAD's energies favour large dipoles more than r²SCAN's do, so it probably exaggerates differences between layers. The slab's free faces can set its gap. The melt's height is fixed by an assumed volume for each oxide, which the added thickness mostly repeats.", "note": "This is one small glass. Its step scatters from glass to glass by 0.6 to 1.2 V, depending on the layer, so only the mean of many is a prediction. A state's shares are as our DFT code divides it among the atoms, and another division would give other shares.", "caution": "Some of these results are doubtful; see the notes after them.", "zero_of_the_shifts": "The blank only adds HfO₂ to HfO₂, which should shift nothing, yet its vacuum step lies 0.26 ± 0.05 V from that of the stack with no layer, for an unknown cause. So the zero of these shifts is unsure by about that much, and those from the blank were mostly more negative than the measured ones.", "threshold_shift_of_all_cells_V": {"mean": -0.301, "standard_error": 0.07, "cells": 128, "mean_from_the_stack_with_no_layer": -0.036}, "r2SCAN": {"vacuum_step_hafnia_less_silica_eV": -0.42, "slab_gap_eV": 4.184, "highest_filled_state_shares": {"O": 0.95, "Si": 0.0, "Hf": 0.05, "Y": 0.0, "Dy": 0.0}, "lowest_empty_state_shares": {"O": 0.6, "Si": 0.08, "Hf": 0.16, "Y": 0.12, "Dy": 0.03}, "threshold_shift_V": -1.22, "largest_force_left_eV_per_angstrom": 0.085, "dopants": {"Dy": {"effective_coordination_number": 5.05, "oxygen_bond_angstrom": 2.246, "share_of_its_oxygens_on_Si": 0.47, "share_of_its_oxygens_on_Hf": 0.53}, "Y": {"effective_coordination_number": 5.01, "oxygen_bond_angstrom": 2.255, "share_of_its_oxygens_on_Si": 0.57, "share_of_its_oxygens_on_Hf": 0.43}}, "Si_O_Si_bridges": 42, "oxygens_on_one_Si": 12, "O_O_bonds": 0}, "HSE06_on_that_structure": {"vacuum_step_hafnia_less_silica_eV": -0.511, "slab_gap_eV": 5.199}, "structure_from_the_learned_potentials": {"cell_angstrom": [10.5, 10.5, 29.0], "elements": "O O Si O Si O Si O O O O Si O Si O O Si O O O O O O Si O O O O Si O O O Si Si Si O O Si O O Si O Si O O Si Si O O Si O Si Si O Si Si O O O O O O O O O O O Si O O Si Si O O Hf Hf O O O Hf Hf O O O O Hf Hf O Hf O Hf Hf O O O O O O O Hf Hf O O O O O O O O O Hf Hf O O O Hf Hf O O Hf O Hf O O O O Hf O Hf Hf O Hf Hf O O O O O Hf O Hf O O O O Y Dy O Y O O O O Y O O Dy Dy O Dy O O O Y", "tags": "00001100111011010101000000110000100001011011001110101111010001100100101011122122111212212221211121221111211112211212122221222111222112221212122111111111111111111111", "positions_angstrom": [[2.664, 7.051, 7.352], [5.564, 3.476, 7.823], [6.219, 0.589, 6.853], [2.446, 10.055, 8.763], [2.639, 4.235, 13.375], [6.516, 0.058, 10.352], [6.163, 3.412, 6.322], [1.375, 8.033, 5.319], [4.269, 10.408, 15.212], [6.822, 6.703, 9.963], [0.65, 7.486, 11.989], [8.824, 4.387, 7.141], [2.644, 5.823, 13.412], [5.09, 4.156, 11.655], [7.292, 1.156, 7.965], [0.552, 5.318, 10.618], [5.41, 6.345, 5.829], [4.15, 7.188, 9.674], [6.736, 7.254, 5.52], [9.016, 0.855, 9.94], [0.376, 8.959, 7.57], [8.032, 5.595, 7.82], [9.531, 3.603, 8.381], [0.558, 3.048, 8.403], [3.46, 4.846, 8.401], [6.916, 9.828, 6.118], [4.877, 5.784, 11.567], [4.023, 3.648, 12.76], [0.179, 8.973, 5.972], [4.008, 6.889, 5.135], [3.392, 2.081, 8.423], [5.607, 4.732, 5.505], [0.316, 3.826, 11.173], [7.649, 8.38, 6.311], [3.836, 6.4, 8.279], [9.908, 4.815, 6.0], [5.872, 1.86, 5.856], [9.777, 0.05, 11.08], [5.21, 6.528, 7.428], [1.442, 7.596, 9.593], [7.751, 2.862, 11.7], [7.77, 8.082, 7.921], [5.464, 7.062, 10.705], [9.344, 7.053, 9.786], [9.162, 8.438, 5.673], [3.307, 0.58, 7.801], [8.02, 6.829, 8.878], [8.92, 9.447, 11.947], [9.314, 3.504, 11.7], [0.934, 4.253, 5.894], [1.335, 3.628, 12.454], [4.21, 3.451, 8.687], [7.428, 1.11, 9.585], [8.269, 0.918, 16.211], [1.16, 9.111, 8.967], [2.801, 9.819, 14.847], [0.987, 2.714, 5.273], [4.632, 3.494, 10.257], [1.383, 4.032, 7.424], [1.86, 5.415, 5.261], [4.829, 0.07, 7.549], [0.922, 2.904, 9.97], [7.294, 2.634, 10.153], [2.594, 0.757, 6.346], [7.766, 3.491, 6.341], [6.616, 3.969, 12.146], [0.278, 0.039, 5.466], [2.464, 6.873, 5.732], [5.292, 8.253, 11.752], [0.528, 1.597, 7.654], [0.268, 6.902, 10.529], [1.073, 1.298, 6.125], [1.246, 8.662, 18.882], [4.877, 3.459, 20.274], [1.097, 5.358, 19.464], [2.475, 8.742, 23.444], [1.004, 8.745, 22.051], [3.969, 2.08, 17.466], [8.975, 8.753, 21.844], [2.477, 1.74, 23.444], [9.457, 8.771, 19.654], [10.329, 0.062, 20.247], [7.645, 3.559, 20.359], [1.329, 10.493, 23.865], [0.662, 2.55, 17.48], [2.476, 5.238, 23.442], [10.393, 3.491, 22.329], [6.861, 3.209, 16.357], [7.73, 5.244, 23.428], [3.774, 6.991, 23.814], [5.139, 6.992, 22.338], [6.204, 8.799, 19.348], [3.773, 10.491, 23.819], [9.335, 8.7, 17.687], [1.094, 5.708, 17.532], [6.288, 5.417, 19.052], [8.976, 1.742, 21.846], [6.863, 9.314, 14.652], [1.008, 5.241, 22.045], [5.137, 10.492, 22.341], [4.165, 1.718, 19.462], [2.657, 9.099, 13.335], [4.857, 10.292, 20.206], [2.622, 6.614, 19.825], [3.721, 8.746, 21.858], [1.477, 0.262, 14.811], [10.144, 6.741, 20.134], [2.366, 0.816, 19.456], [9.1, 1.789, 18.674], [6.251, 8.744, 22.045], [5.14, 3.491, 22.338], [8.943, 2.844, 16.853], [0.084, 3.633, 20.192], [6.253, 1.74, 22.052], [9.728, 3.232, 15.154], [10.394, 6.993, 22.327], [4.291, 5.29, 19.581], [9.026, 6.996, 23.796], [6.583, 10.49, 23.863], [7.728, 8.744, 23.43], [8.979, 5.244, 21.843], [8.166, 5.351, 19.78], [1.329, 3.492, 23.865], [9.024, 10.495, 23.807], [3.725, 1.739, 21.858], [4.292, 8.583, 18.213], [3.052, 8.654, 19.728], [6.554, 9.424, 17.357], [7.731, 1.741, 23.434], [10.391, 10.495, 22.331], [3.773, 3.488, 23.814], [8.258, 9.47, 16.081], [0.608, 1.805, 19.348], [6.253, 5.244, 22.044], [6.584, 3.496, 23.859], [1.332, 6.99, 23.86], [4.997, 7.247, 20.264], [9.024, 3.494, 23.799], [6.378, 5.023, 17.103], [3.725, 5.238, 21.858], [7.685, 1.639, 19.997], [1.007, 1.744, 22.049], [6.585, 6.994, 23.858], [7.722, 10.038, 19.886], [4.35, 5.034, 17.497], [6.841, 9.99, 12.429], [0.796, 7.846, 16.915], [0.391, 9.737, 10.222], [5.073, 8.349, 16.094], [8.51, 4.712, 17.864], [7.731, 7.467, 19.622], [2.63, 8.518, 15.844], [7.642, 1.549, 12.604], [2.53, 3.709, 16.974], [6.146, 1.526, 18.725], [6.367, 6.644, 16.089], [0.557, 2.122, 14.055], [5.835, 1.251, 16.577], [0.103, 0.765, 12.3], [0.286, 9.202, 13.347], [2.325, 3.447, 14.746], [2.576, 3.96, 19.238], [9.913, 8.626, 15.172], [2.988, 7.418, 12.081]]}, "structure_after_r2SCAN": {"cell_angstrom": [10.5, 10.5, 29.0], "elements": "O O Si O Si O Si O O O O Si O Si O O Si O O O O O O Si O O O O Si O O O Si Si Si O O Si O O Si O Si O O Si Si O O Si O Si Si O Si Si O O O O O O O O O O O Si O O Si Si O O Hf Hf O O O Hf Hf O O O O Hf Hf O Hf O Hf Hf O O O O O O O Hf Hf O O O O O O O O O Hf Hf O O O Hf Hf O O Hf O Hf O O O O Hf O Hf Hf O Hf Hf O O O O O Hf O Hf O O O O Y Dy O Y O O O O Y O O Dy Dy O Dy O O O Y", "tags": "00001100111011010101000000110000100001011011001110101111010001100100101011122122111212212221211121221111211112211212122221222111222112221212122111111111111111111111", "positions_angstrom": [[2.664, 7.051, 7.352], [5.564, 3.476, 7.823], [6.219, 0.589, 6.853], [2.446, 10.055, 8.763], [2.562, 4.226, 13.33], [6.45, 0.086, 10.316], [6.163, 3.412, 6.322], [1.375, 8.033, 5.319], [4.022, 10.351, 15.185], [6.778, 6.681, 9.944], [0.557, 7.442, 11.977], [8.824, 4.387, 7.141], [2.594, 5.815, 13.312], [5.046, 4.146, 11.666], [7.292, 1.156, 7.965], [0.503, 5.301, 10.54], [5.41, 6.345, 5.829], [4.119, 7.19, 9.664], [6.736, 7.254, 5.52], [8.981, 0.853, 9.887], [0.376, 8.959, 7.57], [8.032, 5.595, 7.82], [9.531, 3.603, 8.381], [0.558, 3.048, 8.403], [3.46, 4.846, 8.401], [6.916, 9.828, 6.118], [4.843, 5.768, 11.55], [3.967, 3.628, 12.759], [0.179, 8.973, 5.972], [4.008, 6.889, 5.135], [3.392, 2.081, 8.423], [5.607, 4.732, 5.505], [0.268, 3.822, 11.135], [7.649, 8.38, 6.311], [3.836, 6.4, 8.279], [9.908, 4.815, 6.0], [5.872, 1.86, 5.856], [9.716, 0.05, 11.038], [5.21, 6.528, 7.428], [1.422, 7.601, 9.608], [7.71, 2.864, 11.696], [7.77, 8.082, 7.921], [5.424, 7.046, 10.702], [9.305, 7.068, 9.773], [9.162, 8.438, 5.673], [3.307, 0.58, 7.801], [7.986, 6.825, 8.876], [8.834, 9.441, 11.871], [9.272, 3.506, 11.672], [0.934, 4.253, 5.894], [1.276, 3.631, 12.407], [4.21, 3.451, 8.687], [7.394, 1.126, 9.581], [7.967, 0.818, 16.089], [1.152, 9.117, 8.972], [2.568, 9.782, 14.777], [0.987, 2.714, 5.273], [4.614, 3.477, 10.26], [1.383, 4.032, 7.424], [1.86, 5.415, 5.261], [4.829, 0.07, 7.549], [0.909, 2.884, 9.962], [7.275, 2.652, 10.139], [2.594, 0.757, 6.346], [7.766, 3.491, 6.341], [6.569, 3.953, 12.163], [0.278, 0.039, 5.466], [2.464, 6.873, 5.732], [5.246, 8.253, 11.718], [0.528, 1.597, 7.654], [0.221, 6.887, 10.51], [1.073, 1.298, 6.125], [0.918, 8.582, 18.728], [4.522, 3.367, 20.135], [0.755, 5.274, 19.36], [2.104, 8.639, 23.303], [0.634, 8.642, 21.909], [3.628, 1.992, 17.369], [8.605, 8.65, 21.702], [2.106, 1.638, 23.302], [9.099, 8.661, 19.523], [9.952, -0.029, 20.097], [7.265, 3.452, 20.234], [0.959, 10.391, 23.723], [0.334, 2.433, 17.324], [2.105, 5.136, 23.3], [10.022, 3.389, 22.187], [6.529, 3.083, 16.208], [7.359, 5.141, 23.287], [3.403, 6.888, 23.672], [4.768, 6.89, 22.197], [5.859, 8.681, 19.225], [3.402, 10.389, 23.678], [8.987, 8.531, 17.558], [0.76, 5.609, 17.424], [5.94, 5.324, 18.908], [8.605, 1.64, 21.705], [6.587, 9.206, 14.528], [0.637, 5.138, 21.904], [4.766, 10.39, 22.199], [3.811, 1.62, 19.357], [2.512, 9.124, 13.235], [4.465, 10.16, 20.06], [2.275, 6.529, 19.698], [3.351, 8.644, 21.717], [1.257, 0.236, 14.74], [9.802, 6.653, 20.003], [2.005, 0.735, 19.313], [8.745, 1.708, 18.513], [5.88, 8.641, 21.903], [4.769, 3.389, 22.196], [8.61, 2.745, 16.684], [-0.284, 3.535, 20.045], [5.883, 1.638, 21.91], [9.442, 3.145, 15.004], [10.024, 6.89, 22.185], [3.951, 5.199, 19.451], [8.656, 6.893, 23.655], [6.212, 10.388, 23.721], [7.358, 8.641, 23.288], [8.608, 5.142, 21.702], [7.808, 5.225, 19.634], [0.958, 3.39, 23.723], [8.654, 10.393, 23.665], [3.355, 1.637, 21.716], [3.957, 8.443, 18.066], [2.725, 8.565, 19.589], [6.232, 9.318, 17.234], [7.36, 1.639, 23.293], [10.02, 10.393, 22.19], [3.403, 3.385, 23.672], [7.95, 9.377, 15.981], [0.245, 1.704, 19.197], [5.883, 5.141, 21.902], [6.213, 3.393, 23.718], [0.961, 6.887, 23.718], [4.646, 7.148, 20.128], [8.653, 3.391, 23.658], [6.032, 4.896, 16.965], [3.354, 5.136, 21.716], [7.365, 1.534, 19.866], [0.636, 1.641, 21.908], [6.214, 6.892, 23.716], [7.363, 9.93, 19.748], [4.006, 4.942, 17.37], [6.743, 9.969, 12.397], [0.476, 7.743, 16.796], [0.353, 9.739, 10.202], [4.769, 8.23, 15.98], [8.149, 4.596, 17.713], [7.377, 7.357, 19.496], [2.317, 8.445, 15.697], [7.607, 1.525, 12.556], [2.201, 3.642, 16.909], [5.789, 1.405, 18.648], [6.022, 6.505, 15.941], [0.411, 2.13, 13.999], [5.5, 1.148, 16.512], [0.013, 0.767, 12.259], [0.122, 9.175, 13.303], [2.173, 3.45, 14.683], [2.224, 3.879, 19.136], [9.641, 8.632, 15.067], [2.896, 7.449, 12.021]]}, "notes_on_the_results": {"known_limit": "Where our DFT code holds a lanthanide's 4f shell in the core, it uses pslibrary's PAW files with an added f projector. That projector was set by agreement with VASP, so a repeat in VASP isn't wholly independent. "}, "run_times": ["melt and quench of 2 cells with the learned potential PET-MAD, 64 runs (164 atoms): 2,441 to 5,552 s each on 4 vCPUs (AMD EPYC, Intel Xeon).", "r²SCAN relaxation in our DFT code, 128 runs (164 atoms): 108 to 2,228 s each on 16 vCPUs (AMD EPYC, Intel Xeon).", "HSE06 single point in our DFT code, 4 runs (164 atoms): 458 to 1,429 s each on 16 vCPUs (AMD EPYC, Intel Xeon)."]}